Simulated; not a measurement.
{"formula": "RbRhF6", "space_group": "R-3", "property": "refractive index and optical absorption", "method": {"name": "r²SCAN by independent particles, moved to HSE06's gap, without excitons, local fields, phonons or spin–orbit coupling", "program": "dft", "known_error": "We have no test on magnets, and in our tests on 54 other crystals with direct gaps over 1.2 eV, it missed the refractive index measured below the gap by 3% on average."}, "notes": ["The onsets share the error of HSE06's gap. In our one test on a magnet of a 4d or 5d metal HSE06's gap was about 2 eV wider than the measured one, and in 44 magnetic insulators of 3d metals it missed by 0.7 eV on average.", "The remaining notes are on the crystal's structure and ground state.", "r²SCAN can choose the wrong magnetic order, or give one to a crystal that really has none."], "caution": "Some of these results are doubtful; see the notes after them.", "structure": {"cell": {"a": 7.571, "c": 7.517}, "sites": [["Rb", "3a", 0, 0, 0], ["Rh", "3b", 0, 0, 0.5], ["F", "18f", 0.0567, 0.223, 0.6446]], "relaxed_in": "r²SCAN", "starting_structure": "a guess, made by putting other elements into another crystal's structure, and relaxing or resizing it with learned potentials"}, "values": {"refractive_index_at_long_wavelengths": 1.76, "electronic_permittivity": 3.12, "refractive_index_at_589_nm": 2.5, "refractive_index_at_589_nm_by_polarisation": {"across c": 2.66, "along c": 2.5}, "birefringence_at_long_wavelengths": 0.084, "birefringence_at_589_nm": 1.869, "abbe_number": null, "onset_of_direct_absorption_at_1_per_μm_eV": 2.09, "onset_above_band_gap_eV": 0.04, "onset_of_direct_absorption_at_10_per_μm_eV": 2.1, "direct_absorption_at_589_nm_per_μm": 12, "efficiency_of_an_ideal_solar_cell_0.5_μm_thick_by_direct_absorption_percent": 7.7}, "ground_state": {"method": "r²SCAN", "program": "dft", "energy_above_hull_meV_per_atom": 0, "magnetic_order": "antiferromagnetic"}, "notes_on_the_results": {"notes": ["Every transition is moved up by 1.67 eV, which makes the least direct gap 2.09 eV, as in HSE06. The band gap in HSE06 is 2.05 eV, and without phonons nothing is absorbed between the two.", "The transition across r²SCAN's least direct gap is forbidden or nearly so: its Kane energy 2|p|²/m is under 0.01 eV. No transition at that point up to 3.0 eV higher has a mean Kane energy of 1 eV. But absorption is strong just above that gap, so the transition across the least direct gap doesn't describe the edge.", "Some polarisation reaches 1 per μm at 2.09 eV, and each has done so by 2.65 eV. But they don't all reach it at once until 4.11 eV.", "Up to 9 eV, the mean ε₂, smoothed by 0.1 eV, has 6 peaks, of which the lowest in energy and the most prominent are 1.6 at 2.1 eV, 5.0 at 4.5 eV, 4.9 at 7.8 eV and 7.7 at 8.9 eV.", "Light of 589 nm lies above the direct gap, so the index there is the real part of a complex one, which we haven't tested and which can change fast with the wavelength. The mean index doesn't rise from 656 nm to 486, where it is 1.93 and 1.77, so it has no Abbe number.", "The mean indices, the absorption, its onsets and the efficiency are from n and k averaged over the three principal polarisations, whose permittivities are the eigenvalues of the complex tensor. The electronic permittivity is the mean of those eigenvalues in the static limit, and so needn't be the mean index squared. At 589 nm the three polarisations have indices of 1.83, 1.97 and 3.70, and coefficients 4πk/λ of 0.34, 4.7 and 31 per μm. The calculated state has less symmetry than the space group, so the principal polarisations aren't those that the space group singles out, and this spectrum is that of one domain. A figure across c is from ε averaged over that plane. The onsets that are given for single polarisations are for linear ones, which needn't be these. Where the polarisations differ much, a real film or powder can be far from their mean, depending on its grains' size and orientation.", "Sunlight (AM1.5G) offers 13.6 mA/cm² above the band gap of 2.05 eV, of which a film 500 nm thick on a mirror, with no reflection at its front, absorbs 4.8. With only the radiative loss of a perfect absorber with that gap, a film's efficiency would be 7.7%. That is as uncertain as the absorption near the edge.", "At photon energies where a polarisation has a negative ε₁ and an ε₂ under 0.05, it reflects light and hardly absorbs it, so its k counts as zero in the absorption, the onsets and the efficiency.", "The shift exceeds the gap that it corrects, so the strength of the absorption near the edge is uncertain. Where that absorption is strong, the index is uncertain too, even at long wavelengths. In a magnet one shift for all transitions is crude, and those within an ion's own shell, which colour many such crystals, are missing. Its magnetic order, with its orbitals, has less symmetry than the given structure, and so adds to any difference between polarisations. Domains, or warmth, would average that part out.", "The order of its spins splits polarisations that the given structure makes alike, so the spread of the onsets is unsure, and the birefringence may owe something to that order.", "The remaining notes are on the crystal's structure and ground state.", "In its magnetic order, a distortion strains the crystal by up to 1.1% and shifts atoms by up to 0.03 Å, which is averaged out in the structure that is given.", "Without a U, the gap in r²SCAN of a compound with moments on an open d shell can be several times too narrow.", "The ground state leaves out spin–orbit coupling, which is strong on Rh, and can change or remove the moments, and with them the order and any gap."]}, "run_times": {"this_property": ["HSE06 single point with band energies (16 atoms, 32 k-points, bands at 6 k-points, spin-polarised): 95 s on 16 vCPUs (Intel Xeon).", "r²SCAN single point with independent-particle optics (16 atoms, 216 k-points, 130 bands, k·p interpolation between the k-points, spin-polarised): 2.5 min on 16 vCPUs (Intel Xeon).", "r²SCAN single point with independent-particle optics (16 atoms, 216 k-points, 1 k-point for the optics, 30 empty bands, spin-polarised): 52 s on 16 vCPUs (Intel Xeon).", "Together these used 80 vCPU-minutes."]}}